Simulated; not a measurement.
{"formula": "BaCu2O2", "space_group": "I4_1/amd", "property": "band gap under pressure", "method": {"name": "r²SCAN, from cells of slightly less and more volume with the shape and atoms relaxed, at 0 K", "program": "dft", "known_error": "In our tests of r²SCAN on nine mostly stiff crystals without moments, the gap's dE/d ln V was on average 1.0 eV from the measured one and its dE/dP 7 meV per GPa, though a soft crystal's error per GPa can be many times that."}, "notes": ["The remaining notes are on the crystal's structure and ground state.", "r²SCAN puts Cu's and Ag's filled d levels too high, so such a compound's gap is typically 0.8 to 1.5 eV too narrow, and can close."], "caution": "Some of these results are doubtful; see the notes after them.", "values": {"gap_slope_with_pressure_meV_per_GPa": 12.5, "gap_slope_with_log_volume_eV": -0.91, "least_direct_gap_slope_with_log_volume_eV": -0.91, "hydrostatic_bulk_modulus_GPa": 72.7}, "structure": {"origin_choice": 2, "cell": {"a": 5.729, "c": 10.034}, "sites": [["Ba", "4a", 0, 0.75, 0.125], ["Cu", "8d", 0, 0, 0.5], ["O", "8e", 0, 0.25, 0.1372]], "relaxed_in": "r²SCAN", "starting_structure": "a measured one from the Crystallography Open Database"}, "ground_state": {"method": "r²SCAN", "program": "dft", "energy_above_hull_meV_per_atom": 0, "band_gap_eV": 1.58, "magnetic_order": "none"}, "notes_on_the_results": {"notes": ["With 2% less and more volume (steps of 0.02 in ln V), and the shape and atoms relaxed, the pressure changes by +1.52 and −1.39 GPa, which is a bulk modulus of 72.7 GPa. Each 1% of volume changes a by 0.47% and c by 0.07%.", "The r²SCAN gap changes by +18 meV when squeezed and by −18 meV when stretched, so dE/d ln V is −0.91 eV and dE/dP is 12.5 meV per GPa.", "The gap stays direct, so the least direct gap has nearly the same slope.", "A slope of under 1 eV in the volume is within the method's error, so even its sign is unsure."]}, "run_times": {"this_property": ["r²SCAN relaxation in a fixed cell, 4 runs (10 atoms, 245 k-points): from 4 s (1 step) to 8 s (3 steps) on 16 vCPUs (AMD EPYC), summing to 25 s.", "r²SCAN relaxation in a fixed cell (10 atoms, 245 k-points, 3 steps): 14 s on 4 vCPUs (AMD EPYC).", "r²SCAN single point with band energies, 3 runs (10 atoms, 75 k-points, bands at 37 k-points): 5 s each on 4 vCPUs (AMD EPYC), summing to 15 s.", "Together these used 8.6 vCPU-minutes."]}}